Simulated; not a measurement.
{"formula": "Ni2V2O7", "space_group": "P2_1/c", "property": "pair of antisites", "of": {"defect": "Ni and V on each other's sites", "charge": 0}, "method": {"name": "r²SCAN+U (U = 2.4 eV on Ni and 1 eV on V) supercell, relaxed in a fixed cell", "program": "dft", "known_error": "It wasn't checked against measurement; in our tests larger cells changed it by up to 0.52 eV, and may change it by more where the two atoms aren't neighbours or leave their sites."}, "notes": ["Those differ slightly, which adds to the error of any difference between the runs, and can by itself fail a check.", "Two nearby atoms of unlike elements, from among Ni and V, were exchanged in an antiferromagnetic supercell of 88 atoms that repeats every 10.4 Å, and all atoms were relaxed in the fixed cell.", "Only the neutral defect was calculated, though in a crystal with a gap a charged one may cost less.", "An element's sites are numbered in the order in which the structure lists them.", "The remaining notes are on the crystal's structure and ground state.", "In our tests on oxides of divalent Mn or Ni, the gap in r²SCAN with a U was mostly too narrow, by up to 1.8 eV.", "r²SCAN+U can choose the wrong magnetic order, or give one to a crystal that really has none."], "caution": "Some of these results are doubtful; see the notes after them.", "values": {"energy_to_exchange_two_nearby_atoms_eV": 2.78}, "structure": {"cell": {"a": 6.533, "b": 8.295, "c": 9.361, "beta": 99.97}, "sites": [["Ni", "4e", 0.1463, 0.1215, 0.4633], ["Ni", "4e", 0.3035, 0.1127, 0.1792], ["V", "4e", 0.1942, 0.0191, 0.8128], ["V", "4e", 0.362, 0.7404, 0.0315], ["O", "4e", 0.0282, 0.0836, 0.2477], ["O", "4e", 0.1467, 0.6206, 0.9933], ["O", "4e", 0.1691, 0.1307, 0.9599], ["O", "4e", 0.2557, 0.1416, 0.6813], ["O", "4e", 0.3207, 0.6256, 0.6519], ["O", "4e", 0.3961, 0.6305, 0.3763], ["O", "4e", 0.4272, 0.1262, 0.3949]], "relaxed_in": "r²SCAN+U (U = 2.4 eV on Ni and 1 eV on V)", "starting_structure": "a measured one from the Crystallography Open Database"}, "ground_state": {"method": "r²SCAN+U", "program": "dft", "energy_above_hull_meV_per_atom": 0, "magnetic_order": "antiferromagnetic", "kind_of_order_is_decided_in_this_method": false}, "notes_on_the_results": {"notes": ["The cheapest pair is Ni2–V2 (3.43 Å), whose exchange takes 2.78 eV.", "The mean distance to the atoms that were nearest to each site goes from 2.06 to 1.98 Å with V on Ni2's site (6 O, which end at 1.63 to 2.20 Å) and from 1.69 to 1.84 Å with Ni on V2's site (3 O, which end at 1.76 to 1.98 Å). Those atoms are each site's nearest before the swap, and needn't be so afterwards.", "The exchanged atoms' moments: V +0.7 μB, against +0.0 on its own site; Ni +1.8 μB, against +1.7 on its own site. Each is counted in a sphere whose size follows the atom's shortest bond, so part of a change can come from that. It has a net moment of 2.00 μB. The crystal's gap in r²SCAN+U is 2.82 eV, and the swap leaves 5.0 electrons in it, about 0.5 eV above the valence band, and 2.0 empty states in it, about 2.4 eV above the valence band. Further empty levels lie down to about 0.2 eV under the conduction band, and further filled levels lie up to about 0.2 eV above the valence band.", "With a U, electrons can settle in several states. Those beside the swap weren't fully searched, and no start moved an electron between atoms, so a lower state may have been missed.", "A learned potential (PET-OMat) gave DFT its first guesses, and found no other low minimum by pushing the atoms around this pair, leaving aside any in which it goes back. Also relaxed: Ni1–V1 (3.34 Å), 0.27 eV higher; Ni2–V1 (3.47 Å), 0.27 eV higher; Ni2–V1 (3.42 Å), 0.40 eV higher; Ni1–V1 (3.32 Å), 0.45 eV higher; Ni2–V1 (3.44 Å), 0.57 eV higher; Ni1–V2 (3.35 Å), 0.88 eV higher; Ni1–V2 (3.33 Å), 0.89 eV higher; Ni1–V2 (3.47 Å), 0.98 eV higher; Ni2–V2 (3.34 Å), 1.08 eV higher. A further pair was relaxed only with that potential, which puts Ni2–V2 (3.41 Å) higher, though it can misrank them.", "The remaining notes are on the crystal's structure and ground state.", "The magnetic order is undecided, since the lowest states are too close to rank with confidence."]}, "run_times": {"this_property": ["The learned potential PET-OMat, relaxations of a supercell with an antisite pair (88 atoms, 11 defect positions): 2.3 min on 16 vCPUs (Intel Xeon).", "r²SCAN+U relaxation in a fixed cell, 17 runs (88 atoms, 9 k-points, spin-polarised): from 89 s (3 steps) to 8.9 min (16 steps) on 16 vCPUs, summing to 55 min.", "r²SCAN+U relaxation in a fixed cell, 2 runs (88 atoms, 9 k-points, spin-polarised, 8 steps): 10 to 13 s each on one H100 GPU.", "r²SCAN+U single point, 8 runs (88 atoms, 9 k-points, spin-polarised): 5 to 6 s each on one H100 GPU, summing to 44 s.", "r²SCAN+U single point, 7 runs (spin-polarised): from 89 s (44 atoms, 18 k-points) to 18 min (88 atoms, 9 k-points) on 4 vCPUs (Intel Xeon), summing to 46 min.", "r²SCAN+U single point, 8 runs (88 atoms, spin-polarised): from 69 s (9 k-points) to 3.3 min (16 k-points) on 16 vCPUs, summing to 14 min.", "r²SCAN+U single point (88 atoms, 9 k-points, spin-polarised): 22 s on one H100 GPU.", "r²SCAN+U single point (88 atoms, 9 k-points, spin-polarised): 8.2 min on 16 vCPUs (AMD EPYC).", "Together these used 24 vCPU-hours and 88 s of an H100.", "Its runs, timed or not, include those on the perfect crystal."]}}